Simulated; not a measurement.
{"formula": "Ta2OCl8", "space_group": "C2/m", "property": "effective masses", "method": {"name": "r²SCAN+rVV10 without spin–orbit coupling or phonons, as the bare bands' conductivity masses, averaged over each edge's carriers at 300 K", "program": "The DFT code and BoltzTraP2 26.3.1"}, "notes": ["A carrier's mass is the harmonic mean over directions.", "The distance to the next band is the least at one k-point, among the states within 0.1 eV of the edge.", "Spin–orbit coupling on its heavy atoms can change the masses markedly.", "Coordinates of k are in the reciprocal axes of the conventional cell.", "The remaining notes are on the crystal's structure and ground state.", "In a crystal of molecules, the gap in r²SCAN+rVV10 was typically 35 to 45% narrower than by G₀W₀ in our tests."], "caution": "Some of these results are doubtful; see the notes after them.", "structure": {"cell": {"a": 8.406, "b": 10.267, "c": 7.793, "beta": 102.01}, "sites": [["Ta", "4i", 0.1291, 0, 0.2316], ["O", "2a", 0, 0, 0], ["Cl", "4i", 0.2801, 0, 0.5199], ["Cl", "4i", 0.3562, 0, 0.1187], ["Cl", "8j", 0.0182, 0.1958, 0.2764]], "relaxed_in": "r²SCAN+rVV10", "starting_structure": "a calculated one from the Alexandria database"}, "values": {"electron_mass_mₑ": 4.1, "electron_masses_by_direction_mₑ": {"at 10° from [101]": 1.7, "at 5° from [10−1]": 12, "along b": 22}, "electron_density_of_states_mass_mₑ": 10, "effective_density_of_conduction_states_at_300_K_per_cm3": 8.3e+20, "conduction_bottom_at": "zone-boundary point k = (0, 1, 0)", "distance_to_the_next_conduction_band_eV": 0.0, "hole_mass_mₑ": 3.5, "hole_masses_by_direction_mₑ": {"along b": 1.9, "at 15° from the normal to the ab plane": 4.0, "at 15° from a": 11}, "hole_density_of_states_mass_mₑ": 3.8, "effective_density_of_valence_states_at_300_K_per_cm3": 1.8e+20, "valence_top_at": "zone-boundary point k = (0, 0, 0.5)", "distance_to_the_next_valence_band_eV": 0.17}, "ground_state": {"method": "r²SCAN+rVV10", "program": "dft", "energy_above_hull_meV_per_atom": 75, "magnetic_order": "none"}, "notes_on_the_results": {"notes": ["HSE06 puts the conduction bottom at zone-boundary point k = (0, 1, 0.5), so the electrons' masses may differ from these."], "on_the_method": {"known_error": "We have no test on crystals of molecules or on bands as narrow as its electrons' and holes', whose masses depend strongly on the functional, and whose real carriers often hop as small polarons."}}, "run_times": {"this_property": ["r²SCAN+rVV10 single point with band energies, 6 runs (11 atoms, 32 k-points): from 5 s (bands at 36 k-points) to 25 s (bands at 270 k-points) on 16 vCPUs (Intel Xeon), summing to 92 s.", "BoltzTraP2, band interpolation and Boltzmann transport (11 atoms, 7 bands, 611 irreducible k-points): 43 s on 4 vCPUs (AMD EPYC).", "Together these used 27 vCPU-minutes."]}}